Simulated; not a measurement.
{"material": "MoSi₂N₄ on PbI₂", "family": "stacked monolayers of unlike semiconductors", "design": {"first": "PbI2", "second": "MoSi2N4"}, "what": "The band offsets of one monolayer on another. The barrier for an electron is the second sheet's conduction edge less the first's, and for a hole the first's valence edge less the second's. Where a sheet's two faces are of different elements, the one named last faces the other sheet. A polar sheet's free structure may be given either way up. No sheet's stability was tested. Structures are Cartesian, in Å.", "method": "The programs are VASP 6.6.1 (our patched build r9) and our DFT code, both without spin polarisation. Each free sheet is relaxed in r²SCAN+rVV10 in VASP, within its structure type, after a rough relaxation in PBEsol. Its band edges against the vacuum are from HSE06 in VASP, plus a shift by spin–orbit coupling. Its r²SCAN edges, which are given for comparison, are also VASP's, without the coupling. For PbI₂, the spin–orbit shift is the difference between HSE06's bands with and without the coupling, in our DFT code. That sheet's bands are then interpolated onto a finer k-mesh, with the help of r²SCAN's bands with the coupling, also from our DFT code. For MoSi₂N₄, the spin–orbit shift is from r²SCAN in VASP. A slightly strained common cell gives the spacing, the binding and the dipole that joining makes, which is added to the offsets. The stack is relaxed in r²SCAN+rVV10 in VASP, with no dipole correction. Its binding and dipole are from single points in r²SCAN+rVV10 in our DFT code, with a dipole correction and without spin–orbit coupling. The common cell stands for a twisted or incommensurate stack, on which the spacing and binding depend. The sheets' mixing of states and screening of each other are left out, as are excitons, and an alloy is one ordered cell. The check against measurements used only VASP, with spin–orbit shifts from r²SCAN, so the steps in our DFT code are untested against measurement.", "check_against_measurements": {"summary": "No barrier for electrons was scored against a measurement in this family. Five between dichalcogenides of Mo, W or Pt were missed by 0.07 eV on average (Baranowski 2017, Li 2021, Catanzaro 2023, Zhao 2024, Zhang 2025). The one that was found for another sheet, from MoS₂ into BN, is converted from two measurements for holes that disagree (Xing 2020, Huberich 2026), and the calculation is 1.3 eV under their mean. The barrier for holes failed its check, mostly through doubtful measurements that it missed by up to 2.8 eV, as from WSe₂ into SnS₂ (Zribi 2019). It was 0.4 to 0.5 eV too small into BN from three dichalcogenides (Ulstrup 2019, Sushko 2020, Magorrian 2022), and 0.4 too large from MoSe₂ into PbI₂ (Xiao 2020). From WS₂ into GaS it is 0.97 eV, against 0.58 for stoichiometric GaS and 0.92 for a sulphur-poor film (Lu 2021). The least change below is a guess from those misses. No binding energy was checked.", "properties": {"barrier for electrons": {"bar": "unchecked", "least_change_taken_as_resolved": "0.6 eV"}}, "failed": {"barrier for holes": "an error in a change of 1.12 eV, against a bar of 0.35 and 1.07 for predicting no change, mostly through three doubtful measurements among nine"}}, "first": {"name": "PbI2", "formula": "PbI2", "structure_type": "octahedra, like CdI₂", "edges_against_the_facing_vacuum_eV": {"r2SCAN": {"valence": -6.648, "conduction": -3.652}, "HSE06": {"valence": -6.923, "conduction": -3.611}, "HSE06_with_spin_orbit_shift": {"valence": -6.747, "conduction": -4.297}}, "edges_in_this_cell's_zone": ["0.29 Å⁻¹ from Γ", "Γ"], "gap_eV": 2.45, "least_direct_gap_eV": 2.702, "vacuum_rise_from_far_to_facing_side_eV": 0.0, "before_relaxing": {"symbols": ["I", "Pb", "I"], "cell": [[4.4902, 0.0, 0.0], [-2.2451, 3.888627, 0.0], [0.0, 0.0, 17.543427]], "positions": [[0.0, 2.592418, 7.0], [0.0, 0.0, 8.771713], [2.2451, 1.296209, 10.543427]]}, "relaxed": {"symbols": ["I", "Pb", "I"], "cell": [[4.564774, 0.0, 0.0], [-2.282387, 3.95321, 0.0], [0.0, 0.0, 17.767776]], "positions": [[-0.0, 2.635473, 7.0], [-0.0, 0.0, 8.883888], [2.282387, 1.317737, 10.767776]]}}, "second": {"name": "MoSi2N4", "formula": "MoSi2N4", "structure_type": "seven planes, like MoSi₂N₄", "edges_against_the_facing_vacuum_eV": {"r2SCAN": {"valence": -5.444, "conduction": -3.516}, "HSE06": {"valence": -5.892, "conduction": -3.493}, "HSE06_with_spin_orbit_shift": {"valence": -5.893, "conduction": -3.497}}, "edges_in_this_cell's_zone": ["Γ", "K"], "gap_eV": 2.396, "least_direct_gap_eV": 2.538, "vacuum_rise_from_far_to_facing_side_eV": -0.0, "before_relaxing": {"symbols": ["N", "Si", "N", "Mo", "N", "Si", "N"], "cell": [[2.9484, 0.0, 0.0], [-1.4742, 2.553389, 0.0], [0.0, 0.0, 21.283563]], "positions": [[1.4742, 0.85113, 7.0], [0.0, 1.70226, 7.643982], [0.0, 1.70226, 9.463982], [0.0, 0.0, 10.641782], [0.0, 1.70226, 11.819581], [0.0, 1.70226, 13.639581], [1.4742, 0.85113, 14.283563]]}, "relaxed": {"symbols": ["N", "Si", "N", "Mo", "N", "Si", "N"], "cell": [[2.891217, 0.0, 0.0], [-1.445609, 2.503867, 0.0], [0.0, 0.0, 20.957404]], "positions": [[1.445609, 0.834622, 7.0], [0.0, 1.669245, 7.495911], [0.0, 1.669245, 9.231317], [0.0, -0.0, 10.478702], [0.0, 1.669245, 11.726088], [0.0, 1.669245, 13.461494], [1.445609, 0.834622, 13.957404]]}}, "alignment": "type II, with electrons in PbI₂ and holes in MoSi₂N₄, 1.65 eV apart", "barriers_from_first_into_second_eV": {"electron": 0.747, "hole": -0.8}, "stack": {"principal_strains": [[-0.0161, -0.0161], [0.0169, 0.0169]], "spacing_A": 3.517, "rigid_binding_meV_per_A2": 12.85, "rise_of_second_sheet_by_the_dipole_eV": -0.053, "before_relaxing": {"symbols": ["I", "Pb", "I", "I", "Pb", "I", "I", "Pb", "I", "N", "Si", "N", "Mo", "N", "Si", "N", "N", "Si", "N", "Mo", "N", "Si", "N", "N", "Si", "N", "Mo", "N", "Si", "N", "N", "Si", "N", "Mo", "N", "Si", "N", "N", "Si", "N", "Mo", "N", "Si", "N", "N", "Si", "N", "Mo", "N", "Si", "N", "N", "Si", "N", "Mo", "N", "Si", "N"], "cell": [[7.778991, 0.0, 0.0], [-3.889496, 6.736805, 0.0], [0.0, 0.0, 28.05518]], "positions": [[2.592996, 4.491203, 7.0], [-0.0, 4.491203, 8.883888], [1.296499, 2.245602, 10.767776], [2.592997, 0.0, 7.0], [0.0, 0.0, 8.883888], [-2.592997, 4.491203, 10.767776], [-1.296499, 2.245602, 7.0], [3.889495, 2.245602, 8.883888], [5.185994, 0.0, 10.767776], [4.199495, 2.415602, 21.05518], [4.755137, 0.8116, 20.559269], [4.755137, 0.8116, 18.823863], [5.866422, 2.094801, 17.576478], [4.755137, 0.8116, 16.329092], [4.755137, 0.8116, 14.593686], [4.199495, 2.415602, 14.097776], [1.976926, 4.340404, 21.05518], [2.532568, 2.736402, 20.559269], [2.532568, 2.736402, 18.823863], [3.643853, 4.019603, 17.576478], [2.532568, 2.736402, 16.329092], [2.532568, 2.736402, 14.593686], [1.976926, 4.340404, 14.097776], [1.421284, 1.453202, 21.05518], [-1.91257, 6.586005, 20.559269], [-1.91257, 6.586005, 18.823863], [3.088211, 1.132401, 17.576478], [-1.91257, 6.586005, 16.329092], [-1.91257, 6.586005, 14.593686], [1.421284, 1.453202, 14.097776], [-0.245643, 6.265205, 21.05518], [0.309999, 4.661203, 20.559269], [0.309999, 4.661203, 18.823863], [1.421284, 5.944404, 17.576478], [0.309999, 4.661203, 16.329092], [0.309999, 4.661203, 14.593686], [-0.245643, 6.265205, 14.097776], [-0.801285, 3.378003, 21.05518], [-0.245643, 1.774001, 20.559269], [-0.245643, 1.774001, 18.823863], [0.865642, 3.057202, 17.576478], [-0.245643, 1.774001, 16.329092], [-0.245643, 1.774001, 14.593686], [-0.801285, 3.378003, 14.097776], [6.422064, 0.490801, 21.05518], [3.08821, 5.623604, 20.559269], [3.08821, 5.623604, 18.823863], [0.31, 0.17, 17.576478], [3.08821, 5.623604, 16.329092], [3.08821, 5.623604, 14.593686], [6.422064, 0.490801, 14.097776], [4.755137, 5.302804, 21.05518], [5.310779, 3.698802, 20.559269], [5.310779, 3.698802, 18.823863], [-1.356927, 4.982003, 17.576478], [5.310779, 3.698802, 16.329092], [5.310779, 3.698802, 14.593686], [4.755137, 5.302804, 14.097776]]}, "relaxed": {"symbols": ["I", "Pb", "I", "I", "Pb", "I", "I", "Pb", "I", "N", "Si", "N", "Mo", "N", "Si", "N", "N", "Si", "N", "Mo", "N", "Si", "N", "N", "Si", "N", "Mo", "N", "Si", "N", "N", "Si", "N", "Mo", "N", "Si", "N", "N", "Si", "N", "Mo", "N", "Si", "N", "N", "Si", "N", "Mo", "N", "Si", "N", "N", "Si", "N", "Mo", "N", "Si", "N"], "cell": [[7.778991, 0.0, 0.0], [-3.889496, 6.736805, 0.0], [0.0, 0.0, 28.246413]], "positions": [[2.593807, 4.491298, 7.000392], [9.7e-05, 4.490638, 8.91681], [1.29525, 2.250311, 10.8294], [2.592613, 0.000547, 7.0], [-0.000396, 0.00044, 8.914851], [-2.590803, 4.48751, 10.830003], [6.482261, 2.244921, 7.000396], [3.890025, 2.245747, 8.915937], [5.18545, -0.001049, 10.832587], [4.19974, 2.415636, 21.246131], [4.755391, 0.811551, 20.76895], [4.75503, 0.811705, 19.030904], [5.866281, 2.094544, 17.794426], [4.754857, 0.811552, 16.559186], [4.75439, 0.812104, 14.820424], [4.198728, 2.416045, 14.341499], [1.977344, 4.339933, 21.245733], [2.532303, 2.736156, 20.769124], [2.532749, 2.73628, 19.03045], [3.64398, 4.019547, 17.794517], [2.533389, 2.737509, 16.560053], [2.532869, 2.736615, 14.821923], [1.977118, 4.340722, 14.342945], [1.421496, 1.452827, 21.246413], [-1.912491, 6.586189, 20.768063], [-1.912271, 6.585647, 19.02952], [3.08866, 1.132622, 17.794747], [-1.912216, 6.585374, 16.563041], [-1.913063, 6.584779, 14.826316], [1.42156, 1.450841, 14.354972], [-0.245131, 6.265475, 21.246089], [0.31036, 4.661289, 20.768331], [0.310067, 4.660904, 19.029349], [1.420891, 5.944569, 17.794217], [0.310046, 4.660878, 16.558816], [0.310362, 4.661112, 14.820711], [-0.248171, 6.264622, 14.34637], [-0.802035, 3.378343, 21.246288], [-0.244852, 1.774096, 20.767925], [-0.245314, 1.7738, 19.030344], [0.866059, 3.057326, 17.794472], [-0.245619, 1.774421, 16.561484], [-0.245661, 1.774497, 14.823855], [-0.80067, 3.377531, 14.344096], [6.422197, 0.490932, 21.246369], [3.088181, 5.623337, 20.768549], [3.088042, 5.623616, 19.029208], [0.309985, 0.169828, 17.795247], [3.087447, 5.623527, 16.561085], [3.086619, 5.624687, 14.823609], [6.422851, 0.49207, 14.348458], [-3.023428, 5.303311, 21.245295], [5.310987, 3.698906, 20.768169], [5.31079, 3.698786, 19.02994], [-1.356694, 4.981402, 17.794556], [5.31127, 3.698069, 16.559283], [5.310768, 3.698603, 14.820951], [-3.025636, 5.304862, 14.353104]]}}, "run_times": ["HSE06 bands of a free sheet in our DFT code, on 12×12 k-points (3 atoms): 80 s on 16 vCPUs (Intel Xeon).", "HSE06 bands of a free sheet with spin–orbit coupling in our DFT code, on 12×12 k-points (3 atoms): 552 s on 16 vCPUs (Intel Xeon).", "r²SCAN bands of a free sheet with spin–orbit coupling in our DFT code, on 24×24 k-points (3 atoms): 36 s on 16 vCPUs (Intel Xeon).", "single point in r²SCAN+rVV10, in our DFT code, 3 runs (9 to 58 atoms): 21 to 35 s each on 8 vCPUs (AMD EPYC, Intel Xeon)."]}